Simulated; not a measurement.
{"film": "amorphous In–Ga–Zn oxide (In:Ga:Zn = 3:2:1)", "defect": "one added H", "method": "Plane-wave PAW DFT in VASP 6.6.1, with the potentials In_d, Ga_d_GW, Zn, O and H, at 450 eV, in a periodic amorphous cell of about 72 metal atoms, made self-consistent at the one k-point (¼, ¼, ¼). Each run begins with a rough one in PBEsol, which in a charged cell gives a BRMIX warning, as it starts from neutral atoms. Every run is a single point at a structure that r²SCAN relaxed in our DFT code, in a cell that a learned potential had quenched. A defect's structure is a minimum from a search about one site. It needn't be the lowest there, nor its charge the stable one. The cell has one defect for about 100 O, and a uniform background cancels any charge. Its O are matched to the perfect film's by the least movement, which also names any vacant site, and a distance from the defect is from the nearest of that site and its H. The O K edge is the absorption of X-rays by one O's 1s electron, in the dipole approximation, as the mean of three polarisations. The cell is made self-consistent, without spin, with a whole 1s electron or half of one taken from that O and from the cell, in the meta-GGA r²SCAN or LAK. With that density held, the empty levels are found at four special k-points. A line's energy is its level, plus the cost in total energy of the whole hole in the same functional, plus one constant for each method, which puts crystalline ZnO's highest peak at 537.6 eV, the median of seven published spectra, which span 1.1 eV. Lines are Gaussians, 1 eV wide at half height, and there are no vibrations or excitations of a second electron. Everything is for 528 to 548 eV. The edge is where the cross-section first reaches 0.25 Mb, the mean energy is weighted by it, and a peak is a maximum that stands out by 3% of the highest. An initial-state shift is the depth of r²SCAN's 1s level with no hole, less the mean in the perfect cell. For that, the levels of the half of the atoms that lie furthest from the defect are aligned with the perfect cell's. The O is the hydroxyl's, or at a vacancy the one within 4 Å whose level the vacancy changes most, up or down. It's compared with the O at the same site of the perfect film. A film's spectrum would be the mean over all its O. The initial-state shifts aren't corrected for the charged defect's periodic images or background. In, Ga and Zn count as bonded to O within 2.65, 2.35 and 2.5 Å, and to H within 2.45, 2.2 and 2.25, and H to O within 1.3.", "film's_making": "The film is modelled by 8 cubic, periodic and stoichiometric cells of 174 atoms, with no surface and no hydrogen of their own. A learned potential cooled each from a melt, at 10 K/ps from 1,900 to 700 K, at no pressure. r²SCAN relaxed the cells to zero pressure, though a cube keeps a shear stress of about 1 GPa, and aged them: it put a vacancy (neutral, and +2) or a proton at each O, or a hydride beside each metal atom, relaxed, undid that and relaxed again, and kept any form that was over 0.04 eV lower with no O–O or metal–metal bond. A wider search can still find lower ones. A sputtered or ALD film isn't made so, and its structure may differ.", "known_errors": "At three sites in r²SCAN with a whole hole, a 3×3×3 mesh in place of the four k-points changed the cross-section by 1% on average, and moved the edge and peaks by at most 0.1 eV, though a faint peak can come or go. No larger cell was tried, and no second code has repeated a spectrum.", "lab_check": "Six measured peaks of crystalline β-Ga₂O₃, In₂O₃ and Mg(OH)₂ were compared with our nearest ones. On the scale that we had fixed beforehand, from the highest peaks of ZnO and MgO, r²SCAN's with a whole hole were 1.0 eV off on average, or 30% of the peaks' spacing, which misses our bar of 15%. That matched different peaks of MgO, so after seeing the spectra we set the scale here on ZnO alone. On it the miss is 0.5 eV (15%) with a whole hole in either functional, which is no fresh test. Half a hole does as well on the oxides, but gives no separate first peak in the hydroxide. The heights weren't checked, and we found no measured spectrum of a film like these or of a defect.", "series": "O K edges: added H atoms in amorphous In–Ga–Zn oxide (In:Ga:Zn = 3:2:1)", "cell": {"name": "cell 6, site 150", "atoms_with_no_defect": "In36 Ga24 Zn12 O102", "side_Å": 13.09, "film's_density_g/cm³": 6.15}, "charge": "+1", "hydrogen_is": "a hydroxyl", "atoms_within_4_Å_of_the_defect_or_described_below,_by_their_numbers_in_this_cell,_xyz_in_Å": "H 174: 0.00 0.00 0.00; O 106: -0.65 -0.76 0.24; O 150: 0.90 1.11 -0.27; Ga 44: -2.12 0.15 0.95; Zn 64: 2.49 0.08 -0.41; Ga 59: 0.15 2.09 -1.64; O 154: -0.89 0.73 -2.43; In 19: 0.47 -2.38 1.18; O 172: -1.99 1.97 0.86; Ga 46: -0.76 -1.08 -2.74; O 124: 2.56 -1.80 0.00; O 117: 1.04 -1.21 2.78; In 5: 1.66 2.39 1.38; O 115: 0.20 1.70 2.76; O 141: 1.03 -1.52 -2.77; O 105: -1.86 -0.20 2.80; Ga 45: -0.13 -0.03 3.54; O 148: -3.44 -0.85 0.22; O 86: 3.25 0.99 1.29; O 111: -1.75 -2.46 -2.09; O 74: 0.34 -3.62 -0.51; In 22: -2.62 -2.81 -0.21; Zn 66: 2.88 -0.61 2.60; Ga 47: -1.38 2.69 2.50; O 87: -1.55 -3.29 1.55; O 163: -1.00 3.57 -1.49", "O": "atom 106", "is": "a hydroxyl's O", "neighbours_(and_how_many_O_each_metal_has)": "Ga at 1.87 Å (4 O), In at 2.18 Å (6 O); H at 1.028 Å", "from_the_defect_Å": 1.03, "in_the_perfect_film": "Ga at 1.85 Å (4 O), In at 2.16 Å (6 O), Ga at 2.19 Å (5 O), In at 2.42 Å (6 O)", "moved_from_there_Å": 0.54, "initial-state_shift_in_r²SCAN_eV": 0.5, "of_which_the_change_from_the_perfect_film_eV": 0.51, "absorption_in_the_perfect_film": {"cross-section_in_Mb_at_every_0.5_eV_from_528_eV": {"r²SCAN, whole hole": "0.00 0.00 0.00 0.00 0.00 0.01 0.05 0.12 0.26 0.52 0.88 1.17 1.14 0.87 0.72 0.69 0.69 0.68 0.66 0.64 0.65 0.69 0.73 0.73 0.64 0.56 0.56 0.52 0.45 0.41 0.40 0.38 0.38 0.37 0.34 0.35 0.34 0.29 0.25 0.25 0.27", "r²SCAN, half a hole": "0.00 0.00 0.00 0.00 0.01 0.03 0.08 0.14 0.26 0.47 0.76 1.08 1.12 0.95 0.85 0.84 0.84 0.81 0.79 0.78 0.80 0.85 0.92 0.90 0.79 0.75 0.71 0.65 0.59 0.55 0.49 0.47 0.46 0.42 0.43 0.44 0.38 0.32 0.30 0.30 0.31", "LAK, whole hole": "0.00 0.00 0.00 0.00 0.00 0.02 0.05 0.13 0.28 0.54 0.88 1.13 1.09 0.84 0.71 0.71 0.68 0.64 0.61 0.60 0.61 0.65 0.69 0.71 0.62 0.54 0.54 0.50 0.44 0.41 0.41 0.39 0.38 0.38 0.35 0.35 0.33 0.28 0.25 0.25 0.26"}, "peaks_in_eV_(and_Mb)": {"r²SCAN, whole hole": "533.7 (1.20), 539.3 (0.74)", "r²SCAN, half a hole": "533.8 (1.14), 539.2 (0.93)", "LAK, whole hole": "533.7 (1.15), 539.4 (0.71)"}, "edge_eV": {"r²SCAN, whole hole": 531.98, "r²SCAN, half a hole": 531.95, "LAK, whole hole": 531.93}, "mean_energy_eV": {"r²SCAN, whole hole": 538.38, "r²SCAN, half a hole": 538.66, "LAK, whole hole": 538.37}}, "absorption_with_the_defect": {"cross-section_in_Mb_at_every_0.5_eV_from_528_eV": {"r²SCAN, whole hole": "0.00 0.00 0.00 0.00 0.00 0.00 0.00 0.00 0.02 0.05 0.12 0.26 0.48 0.71 0.82 0.68 0.52 0.51 0.66 0.86 0.96 0.99 1.06 1.27 1.53 1.54 1.16 0.75 0.60 0.48 0.35 0.29 0.31 0.34 0.32 0.30 0.30 0.28 0.28 0.28 0.31", "r²SCAN, half a hole": "0.00 0.00 0.00 0.00 0.00 0.00 0.00 0.02 0.04 0.08 0.14 0.25 0.39 0.58 0.69 0.60 0.49 0.48 0.63 0.83 0.96 1.00 1.03 0.99 0.92 0.95 1.10 1.34 1.54 1.33 0.85 0.58 0.52 0.48 0.44 0.41 0.38 0.35 0.33 0.33 0.36", "LAK, whole hole": "0.00 0.00 0.00 0.00 0.00 0.00 0.00 0.00 0.02 0.05 0.11 0.24 0.44 0.65 0.80 0.73 0.56 0.53 0.66 0.83 0.93 0.95 1.03 1.25 1.53 1.53 1.15 0.72 0.56 0.47 0.36 0.30 0.32 0.34 0.32 0.30 0.30 0.28 0.27 0.28 0.30"}, "peaks_in_eV_(and_Mb)": {"r²SCAN, whole hole": "534.9 (0.82), 540.2 (1.58)", "r²SCAN, half a hole": "535.0 (0.69), 539.0 (1.03), 542.0 (1.54)", "LAK, whole hole": "535.1 (0.81), 540.2 (1.58)"}, "edge_eV": {"r²SCAN, whole hole": 533.46, "r²SCAN, half a hole": 533.5, "LAK, whole hole": 533.54}, "mean_energy_eV": {"r²SCAN, whole hole": 539.6, "r²SCAN, half a hole": 540.29, "LAK, whole hole": 539.63}}, "change_from_the_perfect_film_eV": {"edge": {"r²SCAN, whole hole": 1.48, "r²SCAN, half a hole": 1.54, "LAK, whole hole": 1.62}, "mean energy": {"r²SCAN, whole hole": 1.22, "r²SCAN, half a hole": 1.64, "LAK, whole hole": 1.26}}, "run_times": ["r²SCAN ground state, with core levels and field gradients, in VASP, 2 runs (174 to 175 atoms): 479 to 574 s each on 16 vCPUs (AMD EPYC, Intel Xeon).", "r²SCAN single point with a core hole, and its absorption at that density, in VASP, 2 runs (174 to 175 atoms): 2,482 to 3,198 s each on 16 vCPUs (AMD EPYC, Intel Xeon).", "r²SCAN single point with half a core hole, and its absorption at that density, in VASP, 2 runs (174 to 175 atoms): 2,270 to 2,744 s each on 16 vCPUs (AMD EPYC).", "LAK single point with a core hole, and its absorption at that density, in VASP, 2 runs (174 to 175 atoms): 3,225 to 3,320 s each on 16 vCPUs (AMD EPYC, Intel Xeon).", "LAK ground state, with core levels and field gradients, in VASP, 2 runs (174 to 175 atoms): 831 to 835 s each on 16 vCPUs (AMD EPYC)."]}